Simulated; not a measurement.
{"formula": "Rb5Te3", "space_group": "I4/m", "property": "electric field gradients and quadrupole couplings", "method": {"name": "r²SCAN+rVV10", "program": "dft", "known_error": "In our tests on 74 crystals, 83 quadrupole couplings of various elements lay typically 10% from the measured ones, and within 25% four times in five, though small ones can be far off."}, "notes": ["The gradients are for atoms at rest. Vzz is the tensor's principal value of largest size. A coupling is the size of eQVzz/h, for the isotope's tabulated quadrupole moment Q (Stone, IAEA, INDC(NDS)-0833, 2021). A site's number counts its element's sites in the structure's order.", "Spin–orbit coupling is left out, which can move the gradients at and beside Te. In our tests it moved some heavy elements' by next to nothing, and Bi's in Bi₂Se₃ by over half.", "The remaining notes are on the crystal's structure and ground state.", "Without spin–orbit coupling, a narrow gap in r²SCAN+rVV10 of a compound of Sb, Te, Hg or Tl can be too wide as well as too narrow.", "With spin–orbit coupling a gap in r²SCAN+rVV10 is usually too narrow, so it needn't be nearer the real one than the gap without."], "values": {"sites": {"Rb1": {"Vzz_1e21_V_per_m2": 8.24, "asymmetry": 0.0, "Vzz_axis": "along c (towards a neighbouring Rb)", "isotope": "87Rb", "quadrupole_coupling_size_MHz": 26.6, "highest_NQR_line_MHz": 13.3}, "Rb2": {"Vzz_1e21_V_per_m2": 2.65, "asymmetry": 0.74, "Vzz_axis": "at right angles to c", "isotope": "87Rb", "quadrupole_coupling_size_MHz": 8.56, "highest_NQR_line_MHz": 4.66}, "Rb3": {"Vzz_1e21_V_per_m2": 2.42, "asymmetry": 0.56, "Vzz_axis": "at right angles to c", "isotope": "87Rb", "quadrupole_coupling_size_MHz": 7.82, "highest_NQR_line_MHz": 4.11}, "Te1": {"Vzz_1e21_V_per_m2": 87.5, "asymmetry": 0.0}, "Te2": {"Vzz_1e21_V_per_m2": -5.9, "asymmetry": 0.58}}}, "structure": {"cell": {"a": 14.204, "c": 6.62}, "sites": [["Rb", "4d", 0, 0.5, 0.25], ["Rb", "8h", 0.0879, 0.2182, 0], ["Rb", "8h", 0.2744, 0.4089, 0], ["Te", "4e", 0, 0, 0.2877], ["Te", "8h", 0.156, 0.6564, 0]], "relaxed_in": "r²SCAN+rVV10", "starting_structure": "a guess, made by putting other elements into another crystal's structure, and relaxing or resizing it with learned potentials"}, "ground_state": {"method": "r²SCAN+rVV10", "program": "dft", "energy_above_hull_meV_per_atom": 0, "magnetic_order": "none"}, "run_times": {"this_property": ["r²SCAN+rVV10 single point with electric field gradients (16 atoms, 81 k-points): 26 s on 16 vCPUs (Intel Xeon)."]}}